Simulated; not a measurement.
{"formula": "C22H34N2Ni2O20", "space_group": "P-1", "property": "Bader charges", "method": {"name": "r²SCAN+rVV10, with Bader's analysis of the density", "program": "our DFT code", "known_error": "In our tests on over 100 crystals, our DFT code's and VASP's mean charges of an element differed by 0.01 e in the median, and by about 0.3 e at most, in perchlorates, where our DFT code's match a calculation with all the electrons."}, "notes": ["Sites are numbered by element in the order of the structure's list, and are given only where an element's atoms differ by 0.05 e or more.", "A Bader charge is not an oxidation state: in a salt it's usually smaller, and in an alloy it also counts how the atoms share the space.", "Our own script averages the atoms' charges, and gives any maximum of the density on a bond between two like atoms of a non-metal or metalloid to those atoms.", "The remaining notes are on the crystal's structure and ground state.", "Without a U, the gap in r²SCAN+rVV10 of a compound with moments on an open d shell can be several times too narrow.", "r²SCAN+rVV10 can choose the wrong magnetic order, or give one to a crystal that really has none."], "caution": "The crystal's structure or ground state is in some doubt; see the notes after the results.", "values": {"mean_charges_e": {"N": -1.14, "H": 0.4, "Ni": 1.36, "C": 0.51, "O": -1.26}, "charges_of_unlike_sites_e": {"H1": 0.53, "H2": 0.09, "H3": 0.09, "H4": 0.09, "H5": 0.52, "H6": 0.64, "H7": 0.1, "H8": 0.65, "H9": 0.08, "H10": 0.65, "H11": 0.65, "H12": 0.65, "H13": 0.64, "H14": 0.1, "H15": 0.08, "H16": 0.63, "H17": 0.62, "Ni1": 1.39, "Ni2": 1.32, "C1": 0.29, "C2": 0.29, "C3": 1.65, "C4": -0.01, "C5": 0.0, "C6": 1.71, "C7": -0.01, "C8": -0.02, "C9": -0.02, "C10": -0.02, "C11": 1.73}, "mean_basin_volumes_Å3": {"N": 10.3, "H": 3.5, "Ni": 9.4, "C": 8.1, "O": 16.7}}, "structure": {"cell": {"a": 6.998, "b": 10.421, "c": 10.348, "alpha": 111.05, "beta": 90.03, "gamma": 102.02}, "sites": [["N", "2i", 0.0189, 0.0199, 0.6446], ["H", "2i", 0.0397, 1.0042, 0.2723], ["H", "2i", 0.0863, 0.1899, 0.4899], ["H", "2i", 0.0827, 0.3224, 0.8307], ["H", "2i", 0.1375, 0.8209, 0.328], ["H", "2i", 0.1556, 0.0907, 0.6798], ["H", "2i", 0.1589, 0.8092, 0.7971], ["H", "2i", 0.1605, 0.8508, 0.5782], ["H", "2i", 0.2618, 0.4083, 0.3343], ["H", "2i", 0.2638, 0.9947, 0.4333], ["H", "2i", 0.2639, 0.1453, 0.1793], ["H", "2i", 0.2893, 0.9668, 0.8357], ["H", "2i", 0.3221, -0.0058, 0.1455], ["H", "2i", 0.3152, 0.3998, 0.4769], ["H", "2i", 0.3301, 0.7637, 0.9405], ["H", "2i", 0.4069, 0.5601, 0.2234], ["H", "2i", 0.4365, 0.2687, 0.5899], ["H", "2i", 0.4314, 0.6343, 0.4766], ["Ni", "1a", 0, 0, 0], ["Ni", "1g", 0, 0.5, 0.5], ["C", "2i", 0.0516, 0.8889, 0.5354], ["C", "2i", 0.1227, 0.9188, 0.4091], ["C", "2i", 0.1181, 0.5296, 0.7323], ["C", "2i", 0.1642, 0.4218, 0.9042], ["C", "2i", 0.1962, 0.5416, 0.8702], ["C", "2i", 0.2033, 0.2967, 0.064], ["C", "2i", 0.2367, 0.4282, 0.0319], ["C", "2i", 0.3012, 0.6697, 0.9657], ["C", "2i", 0.344, 0.5561, 0.1261], ["C", "2i", 0.3761, 0.6774, 0.0938], ["C", "2i", 0.4945, 0.1867, 0.8115], ["O", "2i", 0.0225, 0.4118, 0.648], ["O", "2i", 0.1034, 0.1854, 0.9734], ["O", "2i", 0.1463, 0.6361, 0.6957], ["O", "2i", 0.1588, 0.9098, 0.8405], ["O", "2i", 0.2123, 0.0425, 0.1577], ["O", "2i", 0.2611, 0.4593, 0.436], ["O", "2i", 0.278, 0.3036, 0.1783], ["O", "2i", 0.391, 0.1889, 0.7126], ["O", "2i", 0.4462, 0.2952, 0.508], ["O", "2i", 0.4916, 0.0778, 0.8391]], "relaxed_in": "r²SCAN+rVV10", "starting_structure": "a measured one from the Crystallography Open Database"}, "ground_state": {"method": "r²SCAN+rVV10", "program": "our DFT code", "energy_above_hull_meV_per_atom": 106, "magnetic_order": "ferrimagnetic", "kind_of_order_is_decided_in_this_method": false}, "notes_on_the_results": {"notes": ["The basins leave out 3% of the cell, where the density is under 0.001 electrons per bohr³.", "The remaining notes are on the crystal's structure and ground state.", "The magnetic order is undecided, since the lowest states are too close to rank with confidence."]}, "run_times": {"this_property": ["Our DFT code, r²SCAN+rVV10 single point with Bader charges (80 atoms, 72 k-points, spin-polarised): 2.9 min on 16 vCPUs (AMD EPYC)."]}}